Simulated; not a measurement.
{"formula": "La6Ni2Ga", "space_group": "Immm", "property": "plasma frequency and Fermi velocity", "method": {"name": "r²SCAN", "program": "The DFT code and BoltzTraP2 26.3.1", "known_error": "In our tests on 28 metals, its plasma frequencies missed the measured ones by 13% in the median and were mostly too high, most of all in the magnets Fe and FeSn, at 1.7 and 2.6 times the measured."}, "notes": ["BoltzTraP2 interpolated the bands from 1245 irreducible k-points. The sums over the Fermi surface are at 300 K, without spin–orbit coupling. The plasma frequency is Drude's, unscreened. All electrons are taken to have one mean free path λ, which isn't calculated. Correlations that make electrons heavier are left out."], "structure": {"cell": {"a": 9.412, "b": 10.406, "c": 10.544}, "sites": [["La", "8l", 0, 0.3073, 0.2284], ["La", "8m", 0.1867, 0, 0.1608], ["La", "8n", 0.2961, 0.3326, 0], ["Ni", "4g", 0, 0.213, 0], ["Ni", "4i", 0, 0, 0.3621], ["Ga", "2b", 0, 0.5, 0.5], ["Ga", "2d", 0.5, 0, 0.5]], "relaxed_in": "r²SCAN", "starting_structure": "a calculated one from the Alexandria database"}, "values": {"plasma_frequency_eV": 1.93, "rms_fermi_velocity_1e5_m_per_s": 2.29, "resistivity_times_mean_free_path_1e-16_ohm_m2": 32.7, "lowest_plasma_frequency_eV": 1.81, "highest_plasma_frequency_eV": 2.03, "resistivity_times_mean_free_path_along_best_axis_1e-16_ohm_m2": 31.1, "resistivity_times_mean_free_path_along_worst_axis_1e-16_ohm_m2": 34.5}, "ground_state": {"method": "r²SCAN", "program": "dft", "energy_above_hull_meV_per_atom": 15, "magnetic_order": "none"}, "notes_on_the_results": {"notes": ["The plasma frequency is 2.03 eV along a, 1.94 along c and 1.81 along b, with a root mean square of 1.93. On their own k-mesh, these sums have 0.78 states per eV and atom at the Fermi level.", "The resistivity times λ is 31.1 × 10⁻¹⁶ Ω m² along c, 32.7 along a and 34.5 along b, with a harmonic mean of 32.7."]}, "run_times": {"this_property": ["r²SCAN single point with band energies, 10 runs (18 atoms, 96 k-points): from 24 s (bands at 38 k-points) to 2.0 min (bands at 623 k-points) on 16 vCPUs (AMD EPYC), summing to 12 min.", "BoltzTraP2, band interpolation and Boltzmann transport, 5 runs (18 atoms): from 3 s (10 bands, 38 irreducible k-points) to 11 s (11 bands, 1,245 irreducible k-points) on 4 vCPUs (Intel Xeon), summing to 24 s.", "Together these used 3.4 vCPU-hours."]}}